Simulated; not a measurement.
{"formula": "YIrIn5", "space_group": "P4/mmm", "property": "surface energy and work function", "of": {"face": "(1 1 2)", "termination": "2 In, with YIrIn at 0.25 Å beneath it as cut"}, "method": {"name": "r²SCAN on a slab", "program": "dft", "known_error": "In our r²SCAN tests, work functions were 0.2 eV too low on average and up to 0.7 (37 faces of 16 crystals), and five elements' mean surface energies within 21% of measurement; compounds' are untested."}, "notes": ["The surface stress is rough: in our test on one face of a metal, it went from 0.8 to 1.9 N/m with the mesh and the thickness.", "The cut breaks 15.3 In–In (2.96 to 3.28 Å), 9.2 Y–In (3.23 to 3.28 Å) and 6.1 Ir–In (2.75 Å) bonds per nm², for the two new faces together.", "The slab is bare and stoichiometric. A learned potential (PET-OMat) chose its cut and starting positions, from which r²SCAN relaxed it. A reconstruction may have been missed, and no other thickness was tried.", "The values leave out spin–orbit coupling."], "structure": {"cell": {"a": 4.644, "c": 7.444}, "sites": [["Y", "1a", 0, 0, 0], ["Ir", "1b", 0, 0, 0.5], ["In", "1c", 0.5, 0.5, 0], ["In", "4i", 0, 0.5, 0.3012]], "relaxed_in": "r²SCAN", "starting_structure": "a calculated one from the Open Quantum Materials Database", "slab": {"atoms": 35, "thickness_A": 12.3, "surface_cell": {"a": 6.57, "b": 9.93, "gamma": 90.0}}}, "values": {"surface_energy_J_per_m2": 0.87, "work_function_eV": 4.22, "tensile_surface_stress_averaged_over_directions_N_per_m": 2.2, "outer_atoms_move_out_from_slab_middle_A": {"In": 0.19}}, "ground_state": {"method": "r²SCAN", "program": "dft", "energy_above_hull_meV_per_atom": 0, "magnetic_order": "none"}, "run_times": {"this_property": ["The learned potential PET-OMat, first guess at the structure, which DFT may not use (7 atoms): 7 s on 4 vCPUs (Intel Xeon).", "The learned potential PET-OMat, screening and relaxations of candidate slabs, 3 runs (at most 112 atoms): from 47 s (1 face) to 4.2 min (13 faces) on 16 vCPUs (AMD EPYC), summing to 5.8 min.", "r²SCAN relaxation in a fixed cell, 5 runs (cell with vacuum): from 21 s (14 atoms, 64 k-points, 4 steps) to 2.0 min (42 atoms, 24 k-points, 6 steps) on 16 vCPUs (Intel Xeon), summing to 5.4 min.", "r²SCAN single point, 6 runs: from 13 s (14 atoms, 9×9×9 k-mesh) to 94 s (35 atoms, 54 k-points, cell with vacuum) on 16 vCPUs (Intel Xeon), summing to 6.0 min.", "r²SCAN single point, 4 runs: from 27 s (7 atoms, 1,296 k-points) to 77 s (7 atoms, 1,458 k-points) on 4 vCPUs (Intel Xeon), summing to 3.8 min.", "Together these used 4.9 vCPU-hours.", "These runs were for 5 cuts of its faces together."]}}